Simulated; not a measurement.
{"formula": "Tl3Cd2MnF9", "space_group": "P-3m1", "property": "magnetic ground state among collinear orders", "method": {"name": "r²SCAN+U (U = 1.7 eV on Mn)", "program": "dft", "known_error": "On oxides and halides with a U in our tests, it told rightly whether a magnet has a net moment or is an antiferromagnet in 158 of 184, missed measured ordered moments by 0.3 μB on average, and gave an order to 10 of 11 that really have none. Its competing phases and elements may have used any of our builds. Put on one zero, their energies agreed within 0.13 meV per atom in nine of ten, but about one magnetic run in fifty ended in another state."}, "notes": ["The moments are spins alone, and a site's is that within a sphere whose radius is about 0.4 of its atom's shortest bond.", "The values with spin–orbit coupling rest on a further run, with no atom moved and the spins started along c. All the others leave it out.", "In our tests on five chlorides and bromides, the gap in r²SCAN with a U was up to 1.5 eV too narrow. We have tested no fluoride, whose gap may be several eV too narrow.", "With spin–orbit coupling a gap in r²SCAN+U is usually too narrow, so it needn't be nearer the real one than the gap without.", "The nearest spins form triangles, whose three spins can't all be opposed. So a non-collinear order, which this search leaves out, may be lower."], "caution": "Some of these results are doubtful; see the notes after them.", "structure": {"cell": {"a": 6.153, "c": 7.534}, "sites": [["Tl", "1a", 0, 0, 0], ["Tl", "2d", "1/3", "2/3", 0.3301], ["Cd", "2d", "1/3", "2/3", 0.8254], ["Mn", "1b", 0, 0, 0.5], ["F", "3e", 0.5, 0, 0], ["F", "6i", 0.1615, 0.8385, 0.6605]], "relaxed_in": "r²SCAN+U (U = 1.7 eV on Mn)", "starting_structure": "a calculated one from the Alexandria database"}, "values": {"magnetic_order": "antiferromagnetic", "kind_of_order_is_decided_in_this_method": true, "net_moment_μB_per_formula_unit": 0.0, "site_moments_μB": {"Mn": [4.24, -4.24]}, "with_spin_orbit": {"sizes_of_spin_moments_μB": {"Mn": 4.24}}, "without_it_on_the_same_k_points": {"sizes_of_spin_moments_μB": {"Mn": 4.24}}, "list_of_orders": [{"order": "the ground state's order (spins opposed in 2/3 of the Mn–Mn pairs at 6.15 Å and all at 7.53 Å)", "energy_meV_per_magnetic_atom": -2.5}, {"order": "spins opposed in 2/3 of the Mn–Mn pairs at 6.15 Å and none at 7.53 Å", "energy_meV_per_magnetic_atom": -2.4}, {"order": "spins opposed in none of the Mn–Mn pairs at 6.15 Å and all at 7.53 Å", "energy_meV_per_magnetic_atom": -0.2}, {"order": "parallel spins", "energy_meV_per_magnetic_atom": 0}]}, "ground_state": {"method": "r²SCAN+U", "program": "dft", "energy_above_hull_meV_per_atom": 3}, "notes_on_the_results": {"notes": ["By their coarse meshes of k-points, the list's energies can be several meV off.", "Spins are opposed in 2/3 of the Mn–Mn pairs at 6.15 Å and in all at 7.53 Å. The spins form alternating (011) layers, 4.4 Å apart. With its spins parallel, the net moment is 5.00 μB per formula unit, which counts the spin outside the spheres too.", "This is the lowest state found from four collinear starts. The list's distances and energies, per Mn, are from rougher runs with fewer k-points, on the structure relaxed from parallel spins. With the full k-points, and relaxed only where that promised a gain, this state lies 2.5 meV per Mn below parallel spins. Relaxing this order promised next to no gain, so its structure is the one to which the parallel start relaxed.", "The ground state's band edges weren't searched for again with spin–orbit coupling, so its gap with that may be too wide."]}}